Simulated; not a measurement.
{"formula": "Ba2InGaO5", "space_group": "Imma", "property": "surface energy and band edges", "of": {"face": "(0 1 0)", "terminations": ["Ba, with O at 0.41 Å beneath it as cut", "O, with In at 0.18 Å beneath it as cut"]}, "method": {"name": "r²SCAN on a slab", "program": "dft"}, "notes": ["The cut breaks 22.0 Ba–O (2.73 to 2.93 Å) and 5.5 In–O (2.31 Å) bonds per nm², for the two new faces together.", "The slab's two sides differ, so its energy and stress are their means, and any pair of numbers is in the order of the terminations.", "The slab is bare and stoichiometric. A learned potential (PET-OMat) chose its cut.", "The remaining notes are on the crystal's structure and ground state.", "The gap of an oxide of Zn, Cd, In or tetravalent Sn in r²SCAN is often half the real one."], "caution": "Some of these results are doubtful; see the notes after them.", "structure": {"cell": {"a": 5.939, "b": 15.535, "c": 6.136}, "sites": [["Ba", "8h", 0, 0.1191, 0.5057], ["In", "4a", 0, 0, 0], ["Ga", "4e", 0, 0.25, 0.0651], ["O", "4c", 0.25, 0.25, 0.25], ["O", "8g", 0.25, 0.0113, 0.25], ["O", "8h", 0, 0.1459, 0.9296]], "relaxed_in": "r²SCAN", "starting_structure": "a calculated one from the Materials Project", "slab": {"atoms": 54, "thickness_A": 23.3, "surface_cell": {"a": 5.94, "b": 6.14, "gamma": 90.0}}}, "values": {"mean_surface_energy_J_per_m2": null, "ionisation_energy_eV": null, "electron_affinity_eV": null}, "ground_state": {"method": "r²SCAN", "program": "dft", "energy_above_hull_meV_per_atom": 0, "magnetic_order": "none"}, "notes_on_the_results": {"notes": ["As cut, the slab seems to have an electric field inside, from a polar cut or from charge that passes between its sides, and it wasn't relaxed. Another termination of this face needn't have one. Such a field tilts a slab's levels, and makes its energy depend on its thickness. So its figures are unreliable, and none is given as a value.", "The remaining notes are on the crystal's structure and ground state.", "The crystal's relaxation began in space group Ima2 with 18 atoms in the primitive cell, and ended within 0.03 Å of the higher symmetry of space group Imma."], "on_the_method": {"known_error": "None applies, since it gives no value."}}, "run_times": {"this_property": ["The learned potential PET-OMat, first guess at the structure, which DFT may not use (18 atoms): 9 s on 4 vCPUs (Intel Xeon).", "The learned potential PET-OMat, screening and relaxations of candidate slabs, 4 runs (at most 128 atoms): from 2.1 min (1 face) to 7.7 min (13 faces) on 16 vCPUs (Intel Xeon), summing to 16 min.", "r²SCAN single point, 22 runs: from 16 s (36 atoms, 30 k-points) to 8.9 min (108 atoms, 27 k-points, cell with vacuum) on 16 vCPUs (AMD EPYC), summing to 42 min.", "r²SCAN single point, 3 runs (18 atoms): from 24 s (4×4×4 k-mesh) to 52 s (56 k-points) on 4 vCPUs, summing to 1.8 min.", "r²SCAN single point (180 atoms, 27 k-points, cell with vacuum): 11 min on 32 vCPUs (AMD EPYC).", "r²SCAN relaxation in a fixed cell, 7 runs (cell with vacuum): from 61 s (72 atoms, 4 k-points, 6 steps) to 18 min (180 atoms, 12 k-points, 8 steps) on 16 vCPUs (AMD EPYC), summing to 33 min.", "r²SCAN single point with band energies, 2 runs (108 atoms, 6 k-points, bands at 17 k-points, cell with vacuum): 4.0 min each on 16 vCPUs (AMD EPYC).", "r²SCAN single point with band energies (18 atoms, 32 k-points, bands at 1 k-point): 15 s on 4 vCPUs (AMD EPYC).", "HSE06 single point (18 atoms, 32 k-points): 16 s on 16 vCPUs (Intel Xeon 6975P-C).", "HSE06 single point (72 atoms, 4 k-points, cell with vacuum): 41 min on 32 vCPUs (AMD EPYC).", "HSE06 single point (72 atoms, 2 k-points, cell with vacuum): 23 min on 16 vCPUs (AMD EPYC).", "HSE06 single point (108 atoms, 4 k-points, cell with vacuum): 11 min on 16 vCPUs (AMD EPYC).", "Together these used 64 vCPU-hours.", "These runs were for 7 cuts of its faces together."]}}